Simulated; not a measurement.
{"formula": "BaCu2Zn", "space_group": "R-3m", "property": "electric field gradients and quadrupole couplings", "method": {"name": "r²SCAN", "program": "dft", "known_error": "In our tests on 74 crystals, 83 quadrupole couplings of various elements lay typically 10% from the measured ones, and within 25% four times in five, though small ones can be far off."}, "notes": ["The gradients are for atoms at rest. Vzz is the tensor's principal value of largest size. A coupling is the size of eQVzz/h, for the isotope's tabulated quadrupole moment Q (Stone, IAEA, INDC(NDS)-0833, 2021)."], "caution": "Some of these results are doubtful; see the notes after them.", "structure": {"cell": {"a": 4.306, "c": 16.663}, "sites": [["Ba", "3a", 0, 0, 0], ["Cu", "6c", 0, 0, 0.1859], ["Zn", "3b", 0, 0, 0.5]], "relaxed_in": "r²SCAN", "starting_structure": "a calculated one from the Alexandria database"}, "values": {"sites": {"Ba": {"Vzz_1e21_V_per_m2": -13.3, "asymmetry": 0.0, "isotope": "137Ba", "quadrupole_coupling_size_MHz": 75.9, "highest_NQR_line_MHz": 38.0}, "Cu": {"Vzz_1e21_V_per_m2": 6.87, "asymmetry": 0.0, "Vzz_axis": "along c", "isotope": "63Cu", "quadrupole_coupling_size_MHz": 36.5, "highest_NQR_line_MHz": 18.3}, "Zn": {"Vzz_1e21_V_per_m2": 8.65, "asymmetry": 0.0, "isotope": "67Zn", "quadrupole_coupling_size_MHz": 25.5, "highest_NQR_line_MHz": 7.65}}}, "ground_state": {"method": "r²SCAN", "program": "dft", "energy_above_hull_meV_per_atom": 0, "magnetic_order": "none"}, "notes_on_the_results": {"notes": ["By Löwdin's projections, Cu's d orbitals hold 9.80 electrons, and dxy + dx²−y² − (dxz + dyz)/2 − dz² is −0.01, with z along the axis of Vzz. These counts move charge from anions to cations, so they compare only between sites with like neighbours, and to about 0.03 electron. A positive imbalance makes Vzz more positive, but uneven p orbitals, which aren't counted, often outweigh it.", "At Ba and Zn, a coarser mesh of k-points may change the gradient by up to a quarter, or by 0.04 × 10²¹ V/m² where it is small."]}, "run_times": {"this_property": ["r²SCAN single point with electric field gradients, 2 runs (4 atoms): 12 s (5,324 k-points) and 29 s (12,544 k-points) on 16 vCPUs (AMD EPYC).", "r²SCAN single point (4 atoms, 2,560 k-points): 29 s on 4 vCPUs (AMD EPYC).", "Together these used 13 vCPU-minutes."]}}